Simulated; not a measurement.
{"material": "amorphous La₂O₃", "defect": "Ru in place of La", "method": "These results are calculated by density functional theory, in the hybrid HSE06 unless a key names another functional. The film is modelled by 6 periodic cells, with no surface, which were chosen from 9 for a low energy and a wide gap. First the learned potential PET-MAD-S 1.6 quenched them from the melt at about 400 K/ps, with springs to keep hot anions from pairing. r²SCAN then aged each by keeping whichever of over 100 local disturbances lowered it, and r²SCAN+rVV10 relaxed it to zero stress. Plain r²SCAN then relaxed its atoms once more. Each site is a random La atom of a cell. The film only relaxes about the defect, and isn't melted or annealed with it, so an impurity that was there during growth may be bonded otherwise. Our plane-wave PAW DFT code relaxed each charge at fixed volume and spin, first in r²SCAN (500 eV) from distorted starts and from the neighbouring charges' structures, and then in HSE06 (450 eV) from the best of those, at Γ. Spin–orbit coupling and zero-point motion are left out. Charged cells have Kumagai and Oba's correction, and vertical levels that of Gake et al., both in our own code, with the film's dielectric constants from perturbation theory in r²SCAN, at Γ in one to three of its cells.", "known_error": "In our tests, mostly on vacancies, H and main-group guests in oxides and nitrides, a site's thermodynamic level in HSE06 moved by 0.05 eV in VASP at the same structures (root mean square), by 0.2 in a cell four times as large, and by 0.2 with 60% more starts, which moved a mean of six sites by 0.1. Most hardly moved, and a few by 1 eV or more. Those starts moved HSE06's vertical levels by 0.4 eV, and formation energies in both HSE06 and r²SCAN by 0.2, apart from two sites in Si₃N₄. Where we compared them, HSE06's gaps of such cells lay from about 1.5 eV under measured ones (SiO₂ and AlN) to about 1 over (Nb₂O₅), so whether a level near an edge is in a real film's gap isn't settled.", "check_against_measurements": "In HSE06, eleven vertical levels in amorphous oxides were 0.9 eV from measured absorption, photoemission and detrapping energies (root mean square), which misses our bar of 0.6, though an absorption also has the attraction that these leave out. The error in a change was 1.2 eV, against 2.1 for predicting none. HSE06's thermodynamic levels in two silicate glasses failed against redox potentials in melts: under 80% of pairs were in order, and changes were worse than predicting none. A melt compensates each charge and these cells don't, and the errors follow the defect's charge, by about 1 eV for each unit.", "definitions": "A level is the Fermi level at which two relaxed charges are equal in energy, whatever barrier lies between them. A vertical level keeps the atoms of its first charge, and has no attraction between electron and hole. Each method's edges are its own highest filled and lowest empty levels of the same cell with nothing added. They can be tail states, and they and the film's own traps can lie on the miscoordinated atoms that a fast quench leaves. U is the level at which a charge gains an electron less that at which it loses one. It is given only at sites where every carrier is on or beside the defect, and the spin on the Ru changes in both steps with no bond between anions made or broken, so its mean needn't be the difference of the mean levels. A carrier counts as spread if under about half of it lies in a sphere of 15 atoms' volume. So small a cell can't hold a shallow, hydrogen-like state. A state with no unpaired electron is spin-restricted. Each method has its own state of each charge, which is the lowest that it found, except that one with a spread carrier has to be 0.7 eV lower to count, and one with a carrier trapped elsewhere 0.5 eV. Charges that weren't tried can be lower, as the film itself can trap further carriers. A bond is any contact within 0.45 Å of the covalent radii's sum that no third atom bridges at over 80°. Formation energies have the Fermi level at the method's own valence edge, and exchange atoms with hcp Ru and double hcp La. They leave out what the glass itself gained, where undoing the defect shows a gain. If the Ru held all the change, its formal valence would be the charge plus 3. An atom's spin or share is that in its Voronoi cell.", "charges_tried": ["+3", "+2", "+1", "0", "−1"], "site": "2 of 6", "place_angstrom": [6.01, 4.24, 5.28], "bonds_of_the_La_that_was_there_in_r2scan": "O at 2.26, O at 2.35, O at 2.42, O at 2.44, O at 2.46, O at 2.81 Å", "the_host_cells_atoms_by_number_of_bonds_in_r2scan": {"La": {"5": 3, "6": 22, "7": 17}, "O": {"3": 2, "4": 45, "5": 16}}, "structure_before_relaxing_made_from_the_r2scan_host": {"lattice_angstrom": [[12.335, 0.01, 0.877], [-0.002, 11.913, -0.196], [0.878, -0.191, 12.396]], "positions_angstrom": {"La1": [11.72, 5.11, 2.46], "La2": [-0.55, 11.29, 6.89], "La3": [0.9, 1.71, 1.1], "La4": [11.91, 8.24, 10.0], "La5": [2.47, 1.95, 6.88], "La6": [9.35, 4.81, 5.57], "La7": [5.28, 7.83, 4.28], "La8": [2.35, 6.82, 10.93], "La9": [1.89, 8.21, 2.51], "La10": [5.73, 7.85, 12.79], "La11": [8.53, 6.84, 8.87], "La12": [2.26, 8.27, 6.53], "La13": [7.99, 1.18, 5.45], "La14": [11.58, 1.24, 11.37], "La15": [8.39, 9.95, 6.96], "La16": [12.45, 4.73, 8.74], "La17": [10.78, 10.87, 4.15], "La18": [6.68, 4.96, 1.93], "La19": [8.9, 7.6, 3.57], "La20": [12.09, 2.6, 5.4], "La21": [7.6, 1.67, 12.26], "La22": [9.28, 2.29, 2.24], "La23": [8.81, 10.61, 10.52], "La24": [4.78, 1.64, 3.23], "La25": [5.71, 0.94, 9.25], "La26": [4.99, 11.0, 5.89], "La27": [4.18, 5.23, 8.03], "La28": [11.47, 10.15, 0.89], "La29": [1.86, 11.37, 3.78], "La30": [7.36, 10.86, 2.18], "La31": [6.46, 4.61, 10.71], "La32": [4.02, 11.33, 0.02], "La33": [5.31, 8.68, 8.92], "La34": [8.42, 8.11, 0.33], "La35": [2.36, 10.85, 9.66], "La36": [3.16, 4.82, 1.18], "La37": [2.68, 2.66, 10.33], "La38": [10.42, 4.86, 11.69], "La39": [9.26, 2.66, 8.71], "La40": [11.43, 7.8, 6.16], "La41": [2.6, 4.99, 4.57], "O42": [13.7, 0.99, 9.83], "O43": [10.68, 9.62, 11.58], "O44": [9.04, 0.3, 3.48], "O45": [5.75, 0.48, 1.49], "O46": [4.12, 3.51, 6.28], "O47": [9.9, 0.02, 6.37], "O48": [3.83, 12.54, 10.68], "O49": [4.22, 10.81, 8.15], "O50": [10.41, 9.34, 8.23], "O51": [6.82, 8.51, 2.63], "O52": [7.16, 2.91, 3.63], "O53": [9.44, 6.22, 1.58], "O54": [1.07, 9.84, 7.94], "O55": [4.53, 5.93, 11.65], "O56": [6.68, -0.18, 10.95], "O57": [13.6, 3.72, 6.82], "O58": [6.92, 11.98, 7.09], "O59": [12.28, 0.83, 3.84], "O60": [8.77, 4.7, 9.81], "O61": [4.46, 9.42, 14.0], "O62": [2.85, 0.79, 2.04], "O63": [1.49, 7.08, 4.57], "O64": [8.97, 3.46, 13.06], "O65": [13.6, 8.9, 11.7], "O66": [9.36, 6.72, 6.78], "O67": [0.82, 0.82, 5.74], "O68": [2.44, 3.52, 12.39], "O69": [7.61, 9.08, 9.07], "O70": [3.99, 6.8, 2.36], "O71": [4.2, 6.32, 5.82], "O72": [7.81, 3.28, 6.62], "O73": [9.55, 9.46, 2.18], "O74": [2.21, 4.11, 8.59], "O75": [9.97, 7.04, 10.69], "O76": [10.15, 0.45, 9.63], "O77": [0.04, 12.14, -0.8], "O78": [4.74, 3.26, 9.47], "O79": [6.17, 6.3, 8.95], "O80": [8.75, 0.69, 0.34], "O81": [6.63, 6.41, 0.06], "O82": [4.5, 4.07, 3.35], "O83": [7.11, 6.02, 4.21], "O84": [11.06, 3.02, 0.91], "O85": [7.36, 2.37, 10.06], "O86": [0.24, 6.95, 7.19], "O87": [5.2, 3.7, 0.49], "O88": [6.73, 9.67, 0.01], "O89": [1.15, 6.62, 0.94], "O90": [3.41, 9.48, 4.81], "O91": [10.41, 3.51, 3.92], "O92": [3.61, 9.33, -1.38], "O93": [6.29, -0.03, 4.3], "O94": [11.18, 3.22, 10.17], "O95": [3.25, 7.37, 8.6], "O96": [12.62, 5.98, 11.01], "O97": [12.51, -1.95, 6.03], "O98": [9.59, 9.13, 5.15], "O99": [1.11, 3.88, 2.87], "O100": [6.24, 9.04, 6.2], "O101": [10.73, 3.74, 7.1], "O102": [12.7, 9.93, 2.89], "O103": [10.87, 6.38, 4.28], "O104": [3.54, 0.73, 5.07], "Ru105": [6.01, 4.24, 5.28]}}, "gap_in_hse06_ev": 4.82, "gap_in_r2scan_ev": 3.8, "levels": [{"charges": "+3/+2", "above_valence_edge_in_hse06_ev": 0.33, "below_conduction_edge_in_hse06_ev": 4.5, "above_valence_edge_in_r2scan_ev": 0.01}, {"charges": "+2/+1", "above_valence_edge_in_hse06_ev": 1.87, "below_conduction_edge_in_hse06_ev": 2.96, "above_valence_edge_in_r2scan_ev": 1.41}, {"charges": "+1/0", "above_valence_edge_in_hse06_ev": 2.43, "below_conduction_edge_in_hse06_ev": 2.39, "above_valence_edge_in_r2scan_ev": 1.82}, {"charges": "0/−1", "above_valence_edge_in_hse06_ev": 2.9, "below_conduction_edge_in_hse06_ev": 1.92, "above_valence_edge_in_r2scan_ev": 2.2}], "vertical_levels": [{"from_charge": "+3", "to_charge": "+2", "above_valence_edge_in_hse06_ev": 1.32, "below_conduction_edge_in_hse06_ev": 3.5}, {"from_charge": "+2", "to_charge": "+1", "above_valence_edge_in_hse06_ev": 2.87, "below_conduction_edge_in_hse06_ev": 1.95}, {"from_charge": "+1", "to_charge": "+2", "above_valence_edge_in_hse06_ev": 0.89, "below_conduction_edge_in_hse06_ev": 3.94}, {"from_charge": "+1", "to_charge": "0", "above_valence_edge_in_hse06_ev": 3.53, "below_conduction_edge_in_hse06_ev": 1.29}, {"from_charge": "0", "to_charge": "+1", "above_valence_edge_in_hse06_ev": 0.54, "below_conduction_edge_in_hse06_ev": 4.29}, {"from_charge": "0", "to_charge": "−1", "above_valence_edge_in_hse06_ev": 3.84, "below_conduction_edge_in_hse06_ev": 0.98}, {"from_charge": "−1", "to_charge": "0", "above_valence_edge_in_hse06_ev": 1.74, "below_conduction_edge_in_hse06_ev": 3.08}], "u_by_charge_in_hse06_ev": {"+2": 1.54, "+1": 0.56, "0": 0.47}, "states_in_hse06": [{"charge": "+3", "unpaired_electrons": 2, "carriers": "on or beside the defect", "lowest_of_the_charges_tried_at_fermi_levels": "below 0.33 eV", "formation_energy_in_r2scan_ev": 2.35, "correction_included_in_hse06_ev": 0.31, "bonds_of_the_added_Ru": "O at 1.79, O at 1.90, O at 1.92, O at 1.94, O at 1.95, O at 2.02 Å", "atoms_with_most_spin": [{"atom": "Ru105", "spin": 1.32}, {"atom": "O46", "spin": 0.19, "from_the_added_atom_angstrom": 1.9, "bonds": "Ru at 1.94, La at 2.58, La at 2.69, La at 2.79, La at 2.92 Å"}, {"atom": "O52", "spin": 0.17, "from_the_added_atom_angstrom": 2.0, "bonds": "Ru at 1.95, La at 2.60, La at 2.64, La at 3.00, La at 3.04 Å"}, {"atom": "O83", "spin": 0.1, "from_the_added_atom_angstrom": 2.0, "bonds": "Ru at 2.02, La at 2.48, La at 2.57, La at 2.65, La at 2.83 Å"}], "other_minima": [{"uncorrected_energy_over_this_in_hse06_ev": -0.22, "unpaired_electrons": 4, "carriers": "some trapped elsewhere in the film"}], "unpaired_electrons_tried_in_either_method": [0, 2, 4], "starts": {"HSE06": 2, "r²SCAN": 15}, "largest_force_ev_per_angstrom": 0.015, "relaxed_positions_of_atoms_that_moved_over_0.15_angstrom": {"La2": [-0.63, 11.15, 6.77], "La5": [2.23, 1.97, 6.73], "La6": [8.9, 4.79, 5.4], "La8": [2.51, 7.0, 10.93], "La11": [8.66, 6.8, 8.94], "La14": [11.71, 1.28, 11.25], "La16": [12.73, 4.9, 8.94], "La20": [11.7, 2.55, 5.28], "La22": [9.57, 2.08, 2.15], "La24": [4.69, 1.6, 3.47], "La27": [4.51, 5.11, 7.87], "La29": [1.86, 11.23, 3.83], "La30": [7.21, 10.84, 2.29], "La37": [2.84, 2.7, 10.24], "La39": [9.35, 2.63, 8.87], "La40": [11.35, 7.64, 6.18], "La41": [2.29, 4.91, 4.48], "O42": [13.85, 1.09, 9.76], "O44": [8.83, 0.28, 3.57], "O45": [5.69, 0.55, 1.63], "O46": [4.13, 3.38, 5.71], "O47": [9.78, -0.24, 6.32], "O49": [4.31, 10.74, 8.27], "O50": [10.42, 9.16, 8.12], "O52": [6.72, 3.07, 4.16], "O56": [6.67, -0.18, 11.11], "O57": [13.21, 3.73, 6.75], "O59": [11.64, 1.06, 3.46], "O60": [8.8, 4.66, 9.96], "O62": [2.77, 0.76, 2.2], "O64": [9.02, 3.4, 13.26], "O66": [9.66, 6.14, 7.03], "O67": [0.59, 0.8, 5.52], "O68": [2.58, 3.38, 12.35], "O71": [4.46, 5.92, 5.48], "O72": [6.51, 4.24, 6.44], "O74": [2.46, 4.0, 8.28], "O75": [10.13, 6.94, 10.74], "O78": [4.9, 3.27, 9.42], "O80": [8.81, 0.75, 0.2], "O82": [4.58, 4.2, 3.33], "O83": [6.85, 5.82, 4.21], "O84": [11.06, 3.16, 0.76], "O85": [7.48, 2.27, 10.12], "O91": [10.15, 3.65, 3.78], "O93": [6.16, -0.02, 4.4], "O94": [11.3, 3.29, 10.06], "O95": [3.45, 7.25, 8.35], "O96": [12.9, 6.04, 10.95], "O98": [9.53, 8.95, 5.18], "O99": [0.96, 3.84, 2.85], "O101": [9.53, 2.87, 6.52], "O103": [10.67, 6.35, 4.28], "O104": [3.42, 0.6, 5.22], "Ru105": [5.56, 4.44, 4.94]}}, {"charge": "+2", "unpaired_electrons": 3, "carriers": "on or beside the defect", "lowest_of_the_charges_tried_at_fermi_levels": "above 0.33 eV and below 1.87 eV", "formation_energy_in_r2scan_ev": 2.36, "correction_included_in_hse06_ev": 0.07, "bonds_of_the_added_Ru": "O at 1.86, O at 1.91, O at 1.93, O at 2.01, O at 2.02, O at 2.08 Å", "atoms_with_most_spin": [{"atom": "Ru105", "spin": 1.98}, {"atom": "O72", "spin": 0.32, "from_the_added_atom_angstrom": 1.9, "bonds": "Ru at 1.86, La at 2.49, La at 2.54 Å"}, {"atom": "O46", "spin": 0.19, "from_the_added_atom_angstrom": 1.9, "bonds": "Ru at 1.91, La at 2.57, La at 2.74, La at 2.81, La at 2.86 Å"}, {"atom": "O52", "spin": 0.17, "from_the_added_atom_angstrom": 1.9, "bonds": "Ru at 1.93, La at 2.58, La at 2.61, La at 2.99, La at 3.01 Å"}], "unpaired_electrons_tried_in_either_method": [1, 3], "starts": {"HSE06": 1, "r²SCAN": 12}, "largest_force_ev_per_angstrom": 0.028, "relaxed_positions_of_atoms_that_moved_over_0.15_angstrom": {"La2": [-0.62, 11.15, 6.76], "La5": [2.25, 1.96, 6.73], "La6": [8.84, 4.79, 5.44], "La8": [2.56, 7.02, 10.93], "La11": [8.67, 6.8, 8.95], "La14": [11.72, 1.29, 11.26], "La16": [12.77, 4.89, 8.94], "La20": [11.7, 2.56, 5.28], "La22": [9.56, 2.09, 2.18], "La24": [4.67, 1.63, 3.48], "La27": [4.59, 5.13, 7.84], "La29": [1.86, 11.22, 3.82], "La30": [7.2, 10.83, 2.31], "La37": [2.88, 2.71, 10.23], "La39": [9.37, 2.64, 8.88], "La40": [11.36, 7.63, 6.18], "La41": [2.34, 4.9, 4.48], "O42": [13.86, 1.1, 9.76], "O44": [8.82, 0.28, 3.57], "O45": [5.69, 0.55, 1.63], "O46": [4.19, 3.29, 5.69], "O47": [9.78, -0.26, 6.33], "O49": [4.32, 10.77, 8.27], "O50": [10.44, 9.15, 8.12], "O52": [6.75, 3.04, 4.2], "O53": [9.56, 6.31, 1.49], "O56": [6.67, -0.19, 11.11], "O57": [13.23, 3.72, 6.75], "O59": [11.62, 1.06, 3.46], "O60": [8.8, 4.66, 9.98], "O62": [2.76, 0.77, 2.2], "O64": [9.0, 3.41, 13.28], "O66": [9.67, 6.14, 7.04], "O67": [0.6, 0.79, 5.51], "O68": [2.59, 3.38, 12.34], "O71": [4.38, 5.9, 5.53], "O72": [6.56, 4.41, 6.51], "O74": [2.5, 4.0, 8.25], "O75": [10.15, 6.93, 10.75], "O76": [10.3, 0.43, 9.57], "O78": [4.94, 3.26, 9.43], "O79": [6.31, 6.34, 9.06], "O80": [8.83, 0.77, 0.18], "O82": [4.5, 4.18, 3.25], "O83": [6.87, 5.81, 4.17], "O84": [11.05, 3.17, 0.76], "O85": [7.51, 2.25, 10.12], "O91": [10.14, 3.65, 3.79], "O93": [6.16, -0.03, 4.42], "O94": [11.31, 3.31, 10.07], "O95": [3.47, 7.28, 8.38], "O96": [12.95, 6.06, 10.93], "O98": [9.52, 8.94, 5.17], "O99": [0.95, 3.82, 2.84], "O101": [9.54, 2.85, 6.54], "O103": [10.67, 6.36, 4.28], "O104": [3.41, 0.57, 5.21], "Ru105": [5.57, 4.38, 4.94]}}, {"charge": "+1", "unpaired_electrons": 2, "carriers": "on or beside the defect", "lowest_of_the_charges_tried_at_fermi_levels": "above 1.87 eV and below 2.43 eV", "formation_energy_in_r2scan_ev": 3.77, "correction_included_in_hse06_ev": -0.03, "bonds_of_the_added_Ru": "O at 1.86, O at 2.01, O at 2.02, O at 2.06, O at 2.09, O at 2.14 Å", "atoms_with_most_spin": [{"atom": "Ru105", "spin": 1.43}, {"atom": "O72", "spin": 0.3, "from_the_added_atom_angstrom": 1.9, "bonds": "Ru at 1.86, La at 2.46, La at 2.50 Å"}, {"atom": "O82", "spin": 0.13, "from_the_added_atom_angstrom": 2.0, "bonds": "Ru at 2.01, La at 2.57, La at 2.58, La at 2.58, La at 2.60 Å"}], "other_minima": [{"uncorrected_energy_over_this_in_hse06_ev": 0.86, "unpaired_electrons": 4}], "unpaired_electrons_tried_in_either_method": [0, 2, 4], "starts": {"HSE06": 2, "r²SCAN": 16}, "largest_force_ev_per_angstrom": 0.038, "relaxed_positions_of_atoms_that_moved_over_0.15_angstrom": {"La2": [-0.58, 11.15, 6.76], "La5": [2.29, 1.99, 6.71], "La6": [8.81, 4.77, 5.43], "La8": [2.58, 7.02, 10.92], "La11": [8.67, 6.79, 8.94], "La14": [11.73, 1.28, 11.28], "La16": [12.77, 4.88, 8.96], "La20": [11.7, 2.56, 5.3], "La22": [9.54, 2.11, 2.2], "La23": [8.84, 10.71, 10.62], "La24": [4.72, 1.68, 3.55], "La25": [5.79, 0.86, 9.35], "La27": [4.59, 5.1, 7.81], "La29": [1.89, 11.22, 3.82], "La30": [7.21, 10.83, 2.31], "La32": [3.99, 11.39, 0.17], "La37": [2.88, 2.69, 10.24], "La39": [9.38, 2.63, 8.88], "La40": [11.37, 7.63, 6.18], "La41": [2.35, 4.89, 4.5], "O42": [13.88, 1.08, 9.77], "O44": [8.83, 0.27, 3.57], "O45": [5.69, 0.57, 1.66], "O46": [4.07, 3.3, 5.67], "O47": [9.81, -0.26, 6.34], "O49": [4.34, 10.76, 8.28], "O50": [10.46, 9.15, 8.11], "O52": [6.8, 3.0, 4.16], "O53": [9.6, 6.31, 1.48], "O56": [6.68, -0.19, 11.13], "O57": [13.21, 3.72, 6.77], "O59": [11.62, 1.06, 3.47], "O60": [8.8, 4.65, 9.98], "O62": [2.76, 0.79, 2.22], "O64": [9.01, 3.4, 13.27], "O66": [9.69, 6.12, 7.04], "O67": [0.62, 0.79, 5.5], "O68": [2.59, 3.39, 12.34], "O71": [4.28, 5.97, 5.58], "O72": [6.57, 4.45, 6.49], "O74": [2.5, 4.0, 8.29], "O75": [10.15, 6.93, 10.74], "O76": [10.32, 0.42, 9.58], "O78": [4.95, 3.24, 9.42], "O79": [6.32, 6.33, 9.07], "O80": [8.84, 0.76, 0.19], "O82": [4.49, 4.23, 3.23], "O83": [6.96, 5.87, 4.14], "O84": [11.06, 3.14, 0.78], "O85": [7.52, 2.23, 10.12], "O91": [10.15, 3.66, 3.8], "O93": [6.17, -0.05, 4.44], "O94": [11.32, 3.3, 10.09], "O95": [3.47, 7.26, 8.43], "O96": [12.96, 6.07, 10.94], "O98": [9.52, 8.93, 5.17], "O99": [0.94, 3.8, 2.84], "O101": [9.54, 2.84, 6.55], "O103": [10.69, 6.38, 4.26], "O104": [3.44, 0.54, 5.24], "Ru105": [5.56, 4.45, 4.92]}}, {"charge": "0", "unpaired_electrons": 3, "carriers": "on or beside the defect", "lowest_of_the_charges_tried_at_fermi_levels": "above 2.43 eV and below 2.90 eV", "formation_energy_in_r2scan_ev": 5.58, "bonds_of_the_added_Ru": "O at 1.86, O at 1.93, O at 2.02, O at 2.04 Å", "atoms_with_most_spin": [{"atom": "Ru105", "spin": 2.21}, {"atom": "O72", "spin": 0.31, "from_the_added_atom_angstrom": 1.9, "bonds": "Ru at 1.86, La at 2.62, La at 2.65 Å"}, {"atom": "O46", "spin": 0.18, "from_the_added_atom_angstrom": 1.9, "bonds": "Ru at 1.93, La at 2.46, La at 2.48, La at 2.56 Å"}, {"atom": "O82", "spin": 0.14, "from_the_added_atom_angstrom": 2.0, "bonds": "Ru at 2.02, La at 2.47, La at 2.59, La at 2.59, La at 2.82 Å"}], "other_minima": [{"uncorrected_energy_over_this_in_hse06_ev": 0.14, "unpaired_electrons": 3}], "unpaired_electrons_tried_in_either_method": [1, 3, 5], "starts": {"HSE06": 2, "r²SCAN": 16}, "largest_force_ev_per_angstrom": 0.032, "relaxed_positions_of_atoms_that_moved_over_0.15_angstrom": {"La2": [-0.66, 11.15, 6.82], "La5": [2.29, 1.99, 6.82], "La6": [8.89, 4.72, 5.36], "La7": [5.37, 7.65, 4.4], "La8": [2.64, 7.06, 10.92], "La10": [5.87, 7.83, 12.89], "La11": [8.7, 6.81, 8.91], "La16": [12.75, 4.91, 9.01], "La17": [10.64, 10.77, 4.15], "La18": [6.51, 4.91, 2.07], "La19": [8.93, 7.61, 3.38], "La20": [11.83, 2.59, 5.38], "La24": [4.6, 1.43, 3.25], "La27": [4.5, 5.17, 7.81], "La29": [1.65, 11.35, 3.84], "La34": [8.54, 8.15, 0.24], "La37": [2.89, 2.71, 10.29], "La38": [10.37, 4.8, 11.83], "La39": [9.38, 2.69, 8.85], "La40": [11.36, 7.61, 6.17], "O42": [13.85, 1.14, 9.84], "O46": [4.05, 3.55, 6.03], "O47": [9.73, -0.3, 6.35], "O50": [10.4, 9.12, 8.14], "O51": [6.76, 8.64, 2.75], "O52": [7.24, 3.14, 3.77], "O53": [9.8, 6.37, 1.42], "O55": [4.65, 5.96, 11.73], "O57": [13.33, 3.75, 6.82], "O59": [12.11, 0.82, 3.86], "O60": [8.77, 4.69, 9.97], "O62": [2.73, 0.68, 2.04], "O63": [1.36, 7.01, 4.48], "O64": [8.89, 3.49, 13.2], "O65": [13.7, 9.05, 11.66], "O66": [9.7, 6.05, 7.05], "O67": [0.62, 0.83, 5.75], "O70": [4.14, 6.71, 2.43], "O71": [3.87, 6.44, 5.85], "O72": [6.87, 3.47, 6.45], "O74": [2.47, 4.05, 8.41], "O75": [10.16, 6.95, 10.71], "O78": [4.93, 3.3, 9.45], "O79": [6.33, 6.31, 8.97], "O80": [8.75, 0.81, 0.24], "O81": [6.79, 6.43, 0.2], "O82": [4.53, 3.9, 3.39], "O83": [7.25, 6.1, 4.11], "O84": [10.94, 3.14, 0.83], "O85": [7.49, 2.27, 10.06], "O89": [1.3, 6.61, 1.0], "O91": [10.35, 3.61, 3.79], "O95": [3.44, 7.28, 8.6], "O96": [12.98, 6.13, 10.94], "O98": [9.5, 8.91, 5.16], "O100": [6.14, 8.94, 6.32], "O101": [9.73, 2.8, 6.54], "O103": [10.65, 6.32, 4.28], "O104": [3.38, 0.63, 5.13], "Ru105": [5.69, 3.62, 5.01]}}, {"charge": "−1", "unpaired_electrons": 2, "carriers": "on or beside the defect", "lowest_of_the_charges_tried_at_fermi_levels": "above 2.90 eV", "formation_energy_in_r2scan_ev": 7.78, "correction_included_in_hse06_ev": 0.14, "bonds_of_the_added_Ru": "O at 1.90, O at 2.01, O at 2.02, O at 2.14 Å", "atoms_with_most_spin": [{"atom": "Ru105", "spin": 1.56}, {"atom": "O72", "spin": 0.23, "from_the_added_atom_angstrom": 1.9, "bonds": "Ru at 1.90, La at 2.49, La at 2.57, La at 3.14 Å"}, {"atom": "O82", "spin": 0.14, "from_the_added_atom_angstrom": 2.0, "bonds": "Ru at 2.01, La at 2.42, La at 2.57, La at 2.59, La at 2.81 Å"}], "unpaired_electrons_tried_in_either_method": [0, 2, 4], "starts": {"HSE06": 1, "r²SCAN": 15}, "largest_force_ev_per_angstrom": 0.017, "relaxed_positions_of_atoms_that_moved_over_0.15_angstrom": {"La1": [11.77, 5.27, 2.35], "La5": [2.21, 2.05, 6.77], "La6": [8.52, 4.67, 5.45], "La7": [5.43, 7.68, 4.39], "La8": [2.68, 7.11, 10.92], "La9": [1.55, 8.22, 2.51], "La10": [5.81, 7.78, 12.99], "La11": [8.71, 6.8, 8.84], "La13": [7.89, 1.2, 5.6], "La16": [12.75, 4.94, 9.05], "La18": [6.51, 4.9, 2.16], "La19": [9.11, 7.62, 3.39], "La20": [11.76, 2.8, 5.31], "La21": [7.55, 1.67, 12.41], "La22": [9.38, 2.36, 2.4], "La24": [4.61, 1.4, 3.34], "La27": [4.51, 5.12, 7.79], "La28": [11.44, 10.31, 0.84], "La29": [1.84, 11.2, 3.92], "La33": [5.45, 8.62, 8.96], "La37": [2.87, 2.69, 10.3], "La38": [10.29, 4.78, 11.85], "La39": [9.36, 2.63, 8.85], "O42": [13.87, 1.14, 9.79], "O44": [8.83, 0.36, 3.6], "O46": [3.89, 3.6, 6.07], "O47": [9.75, -0.25, 6.4], "O49": [4.32, 10.77, 8.28], "O50": [10.46, 9.21, 8.11], "O52": [7.33, 3.15, 3.81], "O53": [9.75, 6.38, 1.37], "O55": [4.68, 5.94, 11.73], "O57": [13.26, 3.85, 6.83], "O59": [11.51, 1.29, 3.5], "O61": [4.3, 9.25, 13.99], "O62": [2.69, 0.65, 2.17], "O64": [8.89, 3.47, 13.24], "O65": [13.66, 9.1, 11.7], "O66": [9.55, 6.31, 6.75], "O67": [0.56, 0.87, 5.52], "O69": [7.77, 9.06, 9.15], "O70": [4.35, 6.54, 2.44], "O71": [3.95, 6.47, 5.87], "O72": [6.76, 3.3, 6.56], "O73": [9.53, 9.61, 2.13], "O74": [2.45, 4.07, 8.46], "O75": [10.14, 6.95, 10.67], "O78": [4.93, 3.27, 9.5], "O79": [6.37, 6.29, 8.94], "O81": [6.78, 6.38, 0.16], "O82": [4.51, 3.81, 3.39], "O83": [7.3, 6.2, 4.08], "O84": [10.9, 3.24, 0.8], "O85": [7.52, 2.26, 10.17], "O89": [1.37, 6.62, 0.9], "O91": [10.25, 4.09, 3.87], "O93": [6.17, -0.09, 4.4], "O95": [3.48, 7.29, 8.62], "O96": [13.01, 6.21, 10.95], "O100": [6.17, 8.94, 6.37], "O101": [9.69, 2.85, 6.54], "O102": [12.65, 10.23, 2.86], "O103": [11.41, 7.1, 3.78], "O104": [3.4, 0.62, 5.26], "Ru105": [5.63, 3.53, 5.05]}}]}